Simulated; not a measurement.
{"formula": "C15H10CdO6", "space_group": "P2/c", "property": "Bader charges", "method": {"name": "r²SCAN+rVV10, with Bader's analysis of the density", "program": "our DFT code", "known_error": "In our tests on over 100 crystals, our DFT code's and VASP's mean charges of an element differed by 0.01 e in the median, and by about 0.3 e at most, in perchlorates, where our DFT code's match a calculation with all the electrons."}, "notes": ["Sites are numbered by element in the order of the structure's list, and are given only where an element's atoms differ by 0.05 e or more.", "A Bader charge is not an oxidation state: in a salt it's usually smaller, and in an alloy it also counts how the atoms share the space.", "Our own script averages the atoms' charges, and gives any maximum of the density on a bond between two like atoms of a non-metal or metalloid to those atoms.", "The remaining notes are on the crystal's structure and ground state.", "The gap in r²SCAN+rVV10 is typically 20 to 30% too narrow, by our tests."], "values": {"mean_charges_e": {"Cd": 1.42, "H": 0.2, "C": 0.27, "O": -1.24}, "charges_of_unlike_sites_e": {"H1": 0.64, "H2": 0.09, "H3": 0.1, "H4": 0.09, "H5": 0.08, "C1": 1.0, "C2": 1.65, "C3": -0.02, "C4": -0.01, "C5": -0.02, "C6": -0.02, "C7": -0.02, "C8": -0.05, "O1": -1.27, "O2": -1.17, "O3": -1.28, "O4": -1.23}, "mean_basin_volumes_Å3": {"Cd": 14.9, "H": 5.0, "C": 9.5, "O": 16.6}}, "structure": {"cell": {"a": 14.846, "b": 6.316, "c": 6.712, "beta": 102.76}, "sites": [["Cd", "2e", 0, 0.1551, 0.25], ["H", "4g", 0.0382, 0.3981, 0.8491], ["H", "4g", 0.1816, 0.4571, 0.1354], ["H", "4g", 0.3149, 0.1041, 0.4844], ["H", "4g", 0.3344, 0.3708, 0.7495], ["H", "4g", 0.4662, 0.0673, 0.0954], ["C", "2f", 0.5, 0.475, 0.25], ["C", "4g", 0.1487, 0.0574, 0.9842], ["C", "4g", 0.239, 0.1649, 0.0539], ["C", "4g", 0.2442, 0.3725, 0.1276], ["C", "4g", 0.3196, 0.0559, 0.0435], ["C", "4g", 0.3294, 0.4683, 0.1925], ["C", "4g", 0.4047, 0.1526, 0.1081], ["C", "4g", 0.4108, 0.3589, 0.1856], ["O", "2e", 0, 0.5066, 0.25], ["O", "2f", 0.5, 0.6692, 0.25], ["O", "4g", 0.0735, 0.1624, 0.9694], ["O", "4g", 0.147, 0.1349, 0.435]], "relaxed_in": "r²SCAN+rVV10", "starting_structure": "a measured one from the Crystallography Open Database"}, "ground_state": {"method": "r²SCAN+rVV10", "program": "our DFT code", "energy_above_hull_meV_per_atom": 177, "magnetic_order": "none"}, "notes_on_the_results": {"notes": ["The remaining notes are on the crystal's structure and ground state.", "Its volume ends 7% smaller and its cell's c ends 6% shorter than in the measured structure from which it began. The calculation leaves out thermal and zero-point expansion."]}, "run_times": {"this_property": ["Our DFT code, r²SCAN+rVV10 single point with Bader charges (64 atoms, 72 k-points): 37 s on 16 vCPUs (AMD EPYC)."]}}